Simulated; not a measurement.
{"title": "On amorphous AlF₃, one Al atom takes 1 HCOO in exchange for the surface's halide", "sort": "ligand exchange", "process": "A model of a step in thermal atomic layer etching. Materials and reagents are varied systematically, so this pair needn't be a known or workable etch.", "surface": "amorphous AlF₃. The reacting atom is one of the top Al atoms, chosen for its low coordination. It starts with 5 F as neighbours, of which 1 F is terminal.", "notation": "Each energy is that of its equation's right side less the left, so it's negative where energy is released. What isn't in square brackets is a gas.", "series": [{"series": "On fluorides and fluorinated surfaces, a metal atom takes 1 HCOO in exchange for the surface's halide", "what_changes": "the surface", "here": "amorphous AlF₃"}, {"series": "On surfaces of AlF₃, a metal atom takes 1 HCOO in exchange for the surface's halide", "what_changes": "the face or the site", "here": "amorphous AlF₃"}, {"series": "On amorphous AlF₃, one Al atom takes 1 of an anionic ligand in exchange for the surface's halide", "what_changes": "the ligand", "here": "HCOO"}, {"series": "On amorphous AlF₃, one Al atom takes one HCOO after another", "what_changes": "their number", "here": 1}], "method": {"slab": "The slab is the lowest of 16 melts that were quenched within about 25 ps by the learned potential PET-MAD with D3(BJ). Both its sides were relaxed in r²SCAN+rVV10 before its lowest atoms were held. For this record DFT relaxed all but the 46 held atoms of the slab's 104 (Al₂₆F₇₈), in a periodic cell of 11.80 by 11.80 Å at 90° (1.39 nm²) that is 30 Å high.", "dft": "Plane-wave PAW DFT in our DFT code, with a cutoff of 570 eV (around which the plane waves fade out), the Γ point alone, Gaussian smearing of 0.02 eV and a dipole correction. Each gas is one molecule in a box, at the same cutoff. Structures were converged on r²SCAN+rVV10's own forces, to 0.03 eV/Å unless a doubt says otherwise, by our optimiser, in which a learned potential only chooses the next point. Each energy is then a single point with a search for lower electronic states, magnetic ones included. The values in HSE06-D3(BJ), rev-vdW-DF2, RPBE and ωB97M-V are such single points on r²SCAN+rVV10's structures, and not those methods' own minima or saddles. RPBE has no dispersion term, so can put a state that dispersion binds, as it does a large adsorbed molecule, far too high.", "search": "Each changed surface was searched with the potential PET-MAD-S 1.6, learned from r²SCAN without spin, with D3(BJ) added, in 144 to 576 relaxations from random starts, short hot dynamics, ligands placed anew and hops of anions. Only forms in which every ligand is whole and bonded to the reacting atom, and no other metal atom has moved by over 1.6 Å, were counted. Those counts include a deeper search, from new starts and with more moves of anions, for the surface without its Al atom and 3 F. The vacancy was also searched without the limit on moves, which gained 0.1 eV at most. Molecules' shapes and spins were searched with the learned potential OrbMol-v2. DFT relaxed the lowest one or few of each, and its own lowest is given. A lower form may exist."}, "known_errors": ["This sort missed our check against the temperatures at which chlorosilanes and TiCl₄ begin to etch fluoride powders, which tests only an order. Over 17 cases, the energy of an atom's whole removal from one flat face in r²SCAN+rVV10 put 28 of 38 like pairs (74%) in the measured order, where the mark was 75% and chance gives 50%. Those cases rest on seven slabs, and no other ligand or sort of surface was tested.", "A search with twice the effort and another seed led DFT to a form of one of the changed surfaces over 0.1 eV lower in 11 of 46 repeated cases (by up to 1.33 eV). Those repeats were made without any deeper search. On halides, slabs with 1.5 to 2.1 times the atoms changed 12 cases' energies by 0.076 eV on average (2.1% of their mean size), and by at most 0.22. VASP, on the same structures and where it found the same total moments, changed 26 cases' energies by 0.035 eV on average (1.3% of their mean size), and by at most 0.18. A finer k-mesh changed 24 cases' energies by 0.007 eV on average (0.2% of their mean size), and by at most 0.08.", "With two or more ligands on the atom, one search alone can miss a far lower form. ", "Molecules and crystals passed our check of the changes between like cases, against measured or tabulated enthalpies, which include the vibrations that these energies lack. r²SCAN+rVV10's mean errors, with their shares of the enthalpies' mean size, were 0.17 eV (5%) for 19 sublimations of halides, 0.10 eV (9%) for 13 gaseous dimers and adducts, 0.31 eV (33%) for 9 gas reactions that each exchange two to four F for Cl (half of it from InF₃ alone) and 0.33 eV (35%) for 4 reactions that form gaseous acetylacetonates. In the first two groups its values mostly lie above the enthalpies. On r²SCAN+rVV10's structures the four shares were 4, 8, 50 and 52% in HSE06-D3(BJ); 11, 10, 39 and 46% in rev-vdW-DF2; 43, 42, 41 and 53% in RPBE; 4, 5, 35 and 24% in ωB97M-V.", "Energies are electronic ones, extrapolated to no smearing, with no zero-point, thermal or entropy terms and no spin–orbit coupling. They hold for this slab and coverage, and the slab's size wasn't varied for this case.", "These are differences between minima. No barrier was calculated, nor any decomposition of the ligands, and each gas is the one written molecule, though some would condense or form larger ones."], "doubts": ["An amorphous surface has many unlike sites, and this is one site of one small model."], "values": [{"quantity": "energy to take up the last ligand from its acid", "definition": "[the starting surface] + HCOOH → [the surface with 1 HCOO on its Al atom and 1 F fewer] + HF", "eV": {"r²SCAN+rVV10": -0.4, "HSE06-D3(BJ)": -0.47, "rev-vdW-DF2": -0.37, "RPBE": -0.13, "ωB97M-V": -0.43}, "agreement": "The 4 methods with dispersion agree on the sign, and span 0.10 eV, or 25% of r²SCAN+rVV10's value. RPBE, without dispersion, has the same sign as r²SCAN+rVV10."}, {"quantity": "energy for the atom to leave with its ligands", "definition": "[the surface with 1 HCOO on its Al atom and 1 F fewer] → [the surface without its Al atom and 3 F] + AlF₂(HCOO)", "eV": {"r²SCAN+rVV10": 4.43, "HSE06-D3(BJ)": 4.05, "rev-vdW-DF2": 3.8, "RPBE": 2.39, "ωB97M-V": 4.29}, "agreement": "The 4 methods with dispersion agree on the sign, and span 0.63 eV, or 14% of r²SCAN+rVV10's value. RPBE, without dispersion, has the same sign as r²SCAN+rVV10."}, {"quantity": "energy for the atom to leave as its plain halide", "definition": "[the starting surface] → [the surface without its Al atom and 3 F] + AlF₃", "eV": {"r²SCAN+rVV10": 4.39, "HSE06-D3(BJ)": 3.93, "rev-vdW-DF2": 3.69, "RPBE": 2.43, "ωB97M-V": 4.2}, "agreement": "The 4 methods with dispersion agree on the sign, and span 0.70 eV, or 16% of r²SCAN+rVV10's value. RPBE, without dispersion, has the same sign as r²SCAN+rVV10."}, {"quantity": "energy of the whole removal from this site", "definition": "[the starting surface] + HCOOH → [the surface without its Al atom and 3 F] + AlF₂(HCOO) + HF", "eV": {"r²SCAN+rVV10": 4.04, "HSE06-D3(BJ)": 3.59, "rev-vdW-DF2": 3.43, "RPBE": 2.26, "ωB97M-V": 3.86}, "agreement": "The 4 methods with dispersion agree on the sign, and span 0.61 eV, or 15% of r²SCAN+rVV10's value. RPBE, without dispersion, has the same sign as r²SCAN+rVV10."}], "states": {"about": "All of these are r²SCAN+rVV10's, unless a key names another method. An atom's number is its place in the cell, and a bonded neighbour is any atom within about 1.3 times the sum of the covalent radii. A slab's gap and edges are those of the whole thin slab at its k-points, surface states and underside included, so they aren't the material's own. Where a molecule has no bound empty level, its LUMO is a state of its box. The dipole is the whole cell's, and is positive where its positive end is on top. Numbers differ from state to state. Positions are those of the reacting atom, its ligands and their bonded neighbours, or of the atoms around a vacancy, with the vacuum along +z.", "each": [{"state": "the starting surface", "formula": "Al₂₆F₇₈", "bonded_neighbours_Å": {"Al17": "F99 1.64, F79 1.80, F37 1.80, F102 1.83, F95 1.86"}, "bonds_that_tie_it_to_the_surface_Å": {"Al17": [1.8, 1.8, 1.83, 1.86]}, "bader_charges_e": {"Al17": 2.64}, "gap_eV": {"r²SCAN+rVV10": 6.56, "HSE06-D3(BJ)": 7.94}, "band_edges_from_the_vacuum_eV": {"r²SCAN+rVV10": {"highest_filled": -9.36, "lowest_empty": -2.8}, "HSE06-D3(BJ)": {"highest_filled": -10.57, "lowest_empty": -2.63}}, "dipole_e_Å": 0.62, "positions_Å": "Al17 8.90 16.93 15.01; F37 7.12 16.92 14.73; F79 10.69 17.07 14.83; F95 8.91 18.77 14.82; F99 8.87 16.38 16.55; F102 8.98 15.66 13.69"}, {"state": "the surface with 1 HCOO on its Al atom and 1 F fewer", "formula": "Al₂₆CHO₂F₇₇", "other_starts_relaxed_by_dft_lie_higher_by_eV": [0.45, 0.48], "bonded_neighbours_Å": {"Al17": "F98 1.64, F101 1.81, F37 1.82, F79 1.84, O106 1.83"}, "bonds_that_tie_it_to_the_surface_Å": {"Al17": [1.81, 1.82, 1.84]}, "ligands'_bonds_to_metal_atoms_Å": ["HCOO: O104–Al14 1.83, O106–Al17 1.83"], "rise_from_its_starting_place_Å": 0.11, "bader_charges_e": {"Al17": 2.64, "O104": -1.36, "O106": -1.36, "sum over the ligands": -0.85}, "gap_eV": {"r²SCAN+rVV10": 6.15, "HSE06-D3(BJ)": 7.83}, "band_edges_from_the_vacuum_eV": {"r²SCAN+rVV10": {"highest_filled": -8.87, "lowest_empty": -2.72}, "HSE06-D3(BJ)": {"highest_filled": -10.06, "lowest_empty": -2.24}}, "dipole_e_Å": 1.0, "positions_Å": "Al14 8.89 19.78 13.24; Al17 8.78 16.39 15.12; F37 7.02 16.63 14.70; F79 10.50 16.97 14.79; F98 8.86 15.15 16.18; F101 8.88 15.54 13.53; O104 9.08 19.77 15.06; C105 8.86 19.11 16.10; O106 8.62 17.89 16.17; H107 8.86 19.67 17.05"}, {"state": "HCOOH", "formula": "CH₂O₂", "bonded_neighbours_Å": {"H1": "O2 0.97"}, "bader_charges_e": {"H1": 0.59, "O4": -1.21}}, {"state": "HF", "formula": "HF", "bonded_neighbours_Å": {"H1": "F2 0.92"}, "bader_charges_e": {"H1": 0.72, "F2": -0.72}}, {"state": "the surface without its Al atom and 3 F", "formula": "Al₂₅F₇₅", "other_starts_relaxed_by_dft_lie_higher_by_eV": [0.28, 0.29, 0.43, 0.45, 0.72], "bonded_neighbours_Å": {"F36": "Al21 1.72, Al14 1.96", "F92": "Al14 1.66", "Al10": "F100 1.73, F44 1.73, F66 1.75, F70 1.76, F59 1.83", "Al14": "F92 1.66, F35 1.85, F45 1.86, F66 1.86, F89 1.87, F36 1.96", "Al21": "F26 1.71, F36 1.72, F37 1.75, F42 1.80, F75 1.82", "Al23": "F76 1.71, F97 1.73, F59 1.74, F96 1.76, F34 1.80", "F96": "Al23 1.76, Al16 1.88", "Al16": "F30 1.63, F87 1.76, F88 1.80, F81 1.87, F96 1.88"}, "gap_eV": {"r²SCAN+rVV10": 6.15, "HSE06-D3(BJ)": 7.52}, "dipole_e_Å": 0.1, "positions_Å": "Al10 11.56 5.80 13.32; Al14 8.76 7.96 13.40; Al16 12.35 1.02 14.53; Al21 5.82 6.28 13.56; Al23 10.15 2.70 12.50; F36 7.53 6.43 13.46; F92 8.89 7.92 15.05; F96 10.89 2.07 13.97"}, {"state": "AlF₂(HCOO)", "formula": "AlCHO₂F₂", "bonded_neighbours_Å": {"Al1": "F3 1.63, F2 1.63, O4 1.88, O6 1.88, C5 2.19"}, "bader_charges_e": {"Al1": 2.59, "F2": -0.87, "F3": -0.87, "O4": -1.32, "O6": -1.32}, "homo_lumo_gap_eV": {"r²SCAN+rVV10": 6.62, "HSE06-D3(BJ)": 7.98}, "positions_Å": "Al1 8.51 8.98 8.03; F2 8.65 9.88 9.39; F3 9.16 9.49 6.62; O4 8.69 7.13 8.33; C5 7.44 7.07 8.10; O6 6.84 8.15 7.84; H7 6.91 6.11 8.14"}, {"state": "AlF₃", "formula": "AlF₃", "bonded_neighbours_Å": {"Al1": "F4 1.63, F3 1.63, F2 1.63"}, "bader_charges_e": {"Al1": 2.6, "F4": -0.87}}]}, "run_times": ["r²SCAN+rVV10 relaxation in our DFT code, with the learned potential PET-MAD choosing the steps, 15 runs (100 to 107 atoms): 39 to 109 s each on 16 vCPUs (AMD EPYC, Intel Xeon).", "r²SCAN+rVV10 single point in our DFT code, with a search for lower electronic states, 15 runs (100 to 107 atoms): 46 to 218 s each on 16 vCPUs (AMD EPYC, Intel Xeon, Intel Xeon 6975P-C).", "search for low forms with the learned potential PET-MAD and D3(BJ), 3 runs (100 to 107 atoms): 1,237 to 2,497 s each on 16 vCPUs (AMD EPYC).", "search for low forms with the learned potential PET-MAD and D3(BJ), 4 runs (100 to 104 atoms): 1,318 to 2,254 s each on 32 vCPUs (AMD EPYC).", "rev-vdW-DF2 single point in our DFT code, with a search for lower electronic states, 4 runs (100 to 107 atoms): 31 to 69 s each on 16 vCPUs (AMD EPYC, Intel Xeon).", "RPBE single point in our DFT code, with a search for lower electronic states, 4 runs (100 to 107 atoms): 21 to 107 s each on 16 vCPUs (AMD EPYC, Intel Xeon).", "HSE06-D3(BJ) single point in our DFT code, with a search for lower electronic states, 2 runs (100 to 104 atoms): 11 s each on one H200.", "ωB97M-V single point in our DFT code, with a search for lower electronic states, 2 runs (100 to 104 atoms): 31 to 33 s each on one H200.", "HSE06-D3(BJ) single point in our DFT code, with a search for lower electronic states (107 atoms): 338 s on 16 vCPUs (AMD EPYC).", "ωB97M-V single point in our DFT code, with a search for lower electronic states (107 atoms): 1,058 s on 16 vCPUs (AMD EPYC).", "search for a molecule's low forms with the learned potential OrbMol-v2, 4 runs (2 to 7 atoms): 11 to 21 s each on 8 vCPUs (AMD EPYC).", "r²SCAN+rVV10 relaxation of a molecule in our DFT code, with the learned potential OrbMol-v2 choosing the steps, 4 runs (2 to 7 atoms): 12 to 19 s each on 16 vCPUs (AMD EPYC).", "r²SCAN+rVV10 single point of a molecule in our DFT code, with a search for lower electronic states, 4 runs (2 to 7 atoms): 29 to 40 s each on 8 vCPUs (AMD EPYC).", "rev-vdW-DF2 single point of a molecule in our DFT code, with a search for lower electronic states, 4 runs (2 to 7 atoms): 18 to 24 s each on 8 vCPUs (AMD EPYC).", "RPBE single point of a molecule in our DFT code, with a search for lower electronic states, 4 runs (2 to 7 atoms): 9 to 13 s each on 8 vCPUs (AMD EPYC).", "HSE06-D3(BJ) single point of a molecule in our DFT code, with a search for lower electronic states, 4 runs (2 to 7 atoms): 19 to 30 s each on 8 vCPUs (AMD EPYC).", "ωB97M-V single point of a molecule in our DFT code, with a search for lower electronic states, 3 runs (2 to 5 atoms): 63 to 72 s each on 8 vCPUs (AMD EPYC).", "HSE06-D3(BJ) single point in our DFT code, with a search for lower electronic states (100 atoms): 17 s on one H100.", "ωB97M-V single point in our DFT code, with a search for lower electronic states (100 atoms): 36 s on one H100.", "a run of our DFT code that needed more memory (7 atoms): 38 s on 8 vCPUs (AMD EPYC).", "ωB97M-V single point of a molecule in our DFT code, with a search for lower electronic states (7 atoms): 19 s on one H200."]}